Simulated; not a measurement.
{"formula": "Ti6WZn5", "space_group": "Cmmm", "property": "orbital make-up of the electronic states", "method": {"name": "r²SCAN, with Löwdin's projections of the states", "program": "our DFT code", "known_error": "In our tests on 61 crystals, our DFT code and VASP agreed within 0.05 eV on a centre and 1 point on a share nine times in ten, but another choice of orbitals often changes a share by 10 to 60% of itself, and typically moves a centre by 0.1 eV, or by 0.3 for an early metal's d and 0.7 for a metal's p."}, "notes": ["Our DFT code projects the states on free atoms' orbitals, made orthogonal by Löwdin's method, and our own script averages over energy, so counts and shares are approximate.", "A shell's centre is the mean energy of the middle 80% of its filled states, over all its element's atoms, and its marks are the means around their 10% and 90% points. Its count includes its share of the bonds, so a formally empty shell has one too.", "In our tests against measurement (in arXiv:1505.05245 and arXiv:2007.11150), r²SCAN put the d states of Zn and Cd 1.6 to 3.2 eV too high.", "Energies are from the Fermi level, and states are counted down to −17 eV. A shell may have gaps between its marks, so its centre is a mean and needn't be a level. Weight in a distant band can pull a mark far out, and the centre too.", "Densities of states are of both spins, and are converged to about 5%, except beside narrow peaks and in dips. Those at the Fermi level are averaged over about 0.1 eV, so beside a steep edge they take in its tail.", "The rest of the states lies in shells that aren't named, such as most elements' outer s, or in no orbital, as between the atoms. Most metals' empty p shells aren't projected on, so their neighbours' counts and shares take in part of that weight.", "These states are calculated without spin–orbit coupling, which would split W 5d."], "caution": "The crystal's structure or ground state is in some doubt; see the notes after the results.", "structure": {"cell": {"a": 4.454, "b": 13.332, "c": 6.23}, "sites": [["Ti", "4k", 0, 0, 0.2496], ["Ti", "8n", 0, 0.3346, 0.2465], ["W", "2b", 0.5, 0, 0], ["Zn", "2c", 0.5, 0, 0.5], ["Zn", "4i", 0, 0.1624, 0], ["Zn", "4j", 0, 0.1684, 0.5]], "relaxed_in": "r²SCAN", "starting_structure": "a calculated one from the Alexandria database"}, "values": {"filled_shells": {"Ti 3d": {"electrons_per_atom": 3.1, "centre_eV": -1.38, "lower_mark_eV": -4.2, "upper_mark_eV": -0.2}, "W 5d": {"electrons_per_atom": 5.4, "centre_eV": -1.71, "lower_mark_eV": -3.6, "upper_mark_eV": -0.8}, "Zn 3d": {"electrons_per_atom": 9.9, "centre_eV": -7.14, "lower_mark_eV": -7.3, "upper_mark_eV": -6.9}}, "states_at_the_fermi_level_per_eV_per_atom": 0.72, "mean_states_per_eV_per_atom_in_ranges_from_the_fermi_level": {"−1.5 to 0 eV": 0.97, "−0.3 to 0 eV": 0.95, "0 to 0.3 eV": 0.51, "0 to 1.5 eV": 0.84}, "shares_at_the_fermi_level_percent": {"Ti 3d": 80, "W 5d": 3, "Zn 3d": 1, "the rest": 16}, "states_at_the_fermi_level_per_eV_per_atom_of_its_element": {"Ti 3d": 1.15, "W 5d": 0.23, "Zn 3d": 0.019}}, "ground_state": {"method": "r²SCAN", "program": "our DFT code", "energy_above_hull_meV_per_atom": 20, "magnetic_order": "antiferromagnetic", "kind_of_order_is_decided_in_this_method": false}, "notes_on_the_results": {"notes": ["Within 1.5 eV of the Fermi level the density of states, per eV and atom and averaged over about 0.1 eV, is highest (1.46) at the upper end of that range. Within 1.5 eV of the Fermi level it is lowest (0.24) at +0.35 eV.", "The remaining notes are on the crystal's structure and ground state.", "The magnetic order is undecided, since the lowest states are too close to rank with confidence. DFT often gives a metal weak moments that the real one lacks, so this one's may not be real."]}, "run_times": {"this_property": ["Our DFT code, r²SCAN single point with density of states (24 atoms, 144 k-points, 825-point k-mesh for the density of states, spin-polarised): 2.2 min on 16 vCPUs (AMD EPYC)."]}}